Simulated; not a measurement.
{"formula": "Y2NiIr3", "space_group": "R-3m", "property": "plasma frequency and Fermi velocity", "method": {"name": "r²SCAN", "program": "The DFT code and BoltzTraP2 26.3.1", "known_error": "In our tests on 28 metals, its plasma frequencies missed the measured ones by 13% in the median and were mostly too high, most of all in the magnets Fe and FeSn, at 1.7 and 2.6 times the measured."}, "notes": ["BoltzTraP2 interpolated the bands from 231 irreducible k-points. The sums over the Fermi surface are at 300 K, without spin–orbit coupling. The plasma frequency is Drude's, unscreened. All electrons are taken to have one mean free path λ, which isn't calculated. Correlations that make electrons heavier are left out."], "structure": {"cell": {"a": 5.362, "c": 12.364}, "sites": [["Y", "6c", 0, 0, 0.374], ["Ni", "3a", 0, 0, 0], ["Ir", "9d", 0.5, 0, 0.5]], "relaxed_in": "r²SCAN", "starting_structure": "a calculated one from the Alexandria database"}, "values": {"plasma_frequency_eV": 3.51, "rms_fermi_velocity_1e5_m_per_s": 3.52, "resistivity_times_mean_free_path_1e-16_ohm_m2": 14.8, "lowest_plasma_frequency_eV": 3.45, "highest_plasma_frequency_eV": 3.63, "resistivity_times_mean_free_path_along_best_axis_1e-16_ohm_m2": 13.8, "resistivity_times_mean_free_path_along_worst_axis_1e-16_ohm_m2": 15.4}, "ground_state": {"method": "r²SCAN", "program": "dft", "energy_above_hull_meV_per_atom": 0, "magnetic_order": "none"}, "notes_on_the_results": {"notes": ["The plasma frequency is 3.45 eV in the ab plane and 3.63 along c, with a root mean square of 3.51. On their own k-mesh, these sums have 0.65 states per eV and atom at the Fermi level.", "The resistivity times λ is 15.4 × 10⁻¹⁶ Ω m² in the ab plane and 13.8 along c, with a harmonic mean of 14.8."]}, "run_times": {"this_property": ["r²SCAN single point with band energies, 3 runs (6 atoms, 448 k-points): from 12 s (bands at 85 k-points) to 20 s (bands at 320 k-points) on 4 vCPUs (AMD EPYC), summing to 51 s.", "BoltzTraP2, band interpolation and Boltzmann transport, 2 runs (6 atoms, 6 bands): 4 s (85 irreducible k-points) and 5 s (231 irreducible k-points) on 4 vCPUs (Intel Xeon).", "Together these used 4.0 vCPU-minutes."]}}